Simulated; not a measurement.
{"formula": "PuB12", "space_group": "Fm-3m", "property": "magnetic ordering temperature, exchange couplings and magnons", "method": {"name": "r²SCAN linear response, with a classical Monte Carlo", "program": "The DFT code and UppASD 6.0.2", "known_error": "Our tests had too few crystals with such spins to give its error."}, "notes": ["These values belong to the calculated collinear order, which may well not be the real one, and another order would have others.", "The spins are turned slightly, with all the electrons free to relax, and the energy is mapped on E = −Σ J e·e over pairs of unit vectors, so a positive J favours parallel spins.", "The response is on a k-mesh of 100 points, with 532 empty bands and a smearing of 0.05 eV.", "The Curie–Weiss temperature is much rougher than an ordering temperature, and can have the wrong sign where couplings compete.", "With the same couplings, quantum spins S would have mean-field and Curie–Weiss temperatures (S + 1)/S times as large as these classical ones.", "The remaining notes are on the crystal's structure and ground state.", "A partly filled 5f shell has several states in r²SCAN, and a calculation can end in one that is up to 0.1 eV per atom above the lowest, with another gap and another ranking of the magnetic orders.", "r²SCAN can choose the wrong magnetic order, or give one to a crystal that really has none."], "caution": "Some of these results are doubtful; see the notes after them.", "values": {"neel_temperature_K": null}, "structure": {"cell": {"a": 7.476}, "sites": [["Pu", "4a", 0, 0, 0], ["B", "48i", 0.5, 0.1691, 0.1691]], "relaxed_in": "r²SCAN", "starting_structure": "a calculated one from the Materials Project"}, "ground_state": {"method": "r²SCAN", "program": "dft", "energy_above_hull_meV_per_atom": 0, "magnetic_order": "antiferromagnetic"}, "notes_on_the_results": {"notes": ["Because of the f moments of Pu, none of the figures below is given as a value.", "In this calculation it is an insulator. That is judged on a k-mesh, between whose points so narrow a gap may close. Its spins are Pu 4.71 μB, with what they induce around them. Spin–orbit coupling is left out, and the functional describes the f moments of Pu badly, so what follows may be far from the truth.", "The chief couplings in meV, each with the first atom's number of such neighbours and how their spins lie: Pu–Pu +34.1 (3 at 5.29 Å, parallel), +9.1 (9 at 5.29 Å, 33% opposed), −8.4 (3 at 7.48 Å, opposed), −5.3 (3 at 7.48 Å, parallel), +1.0 (6 at 9.16 Å, parallel), −0.9 (6 at 9.16 Å, opposed), −0.2 (12 at 9.16 Å, half opposed). They are chosen by strength, number and nearness, and the strongest left out is Pu–Pu −2.1 (12 at 11.82 Å, opposed), −1.4 (6 at 11.82 Å, opposed), +0.2 (6 at 11.82 Å, parallel).", "All of one atom's couplings add up to: Pu +178 meV. In such a sum each counts as positive where it favours this order. The model fades them out between 7 and 14 Å, and each sum is of the faded ones, though the chief couplings are given whole. Pairs that the crystal's symmetry relates have different couplings in this order, which no Heisenberg model on a rigid lattice would give. The couplings are therefore averaged for all but the magnons, and then add up to: Pu +95.6 meV. In the model, parallel spins lie 23 meV per spin below this order, with the structure held.", "Cooled in UppASD, the model ends in another collinear order, 23 meV per spin below this order. That gain is 32.4% of the cooled state's energy. In that state the Pu–Pu pairs at 5.29 Å that are opposed in this order have a mean cosine of +1.00, and the Pu–Pu pairs at 7.48 Å that are opposed in this order have a mean cosine of +1.00.", "In a classical Monte Carlo (UppASD) the cooled state orders at 382 K, against 548 K in mean field. That state isn't the collinear order that was calculated. Couplings from small turns may not hold so far from the calculated order, so they suggest only that turning some spins would lower it. The Curie–Weiss temperature is +548 K.", "The remaining notes are on the crystal's structure and ground state.", "The ground state's moments on plutonium are the spins alone, without the orbital moments that spin–orbit coupling brings. The real moments on plutonium, and their order, may be quite different, or they may vanish.", "In r²SCAN, a gap as narrow as this crystal's is often half the real one, or less."]}, "run_times": {"this_property": ["r²SCAN single point (52 atoms, 49 k-points, spin-polarised, light settings): 12 s on 16 vCPUs (AMD EPYC).", "r²SCAN single point with exchange couplings (52 atoms, 100 k-points, spin-polarised): 12 min on 32 vCPUs (AMD EPYC).", "UppASD, classical Heisenberg Monte Carlo temperature scan with the model's ground state and spin waves (4 spins and 268 couplings per cell, supercells of some thousands of spins): 49 s on 16 vCPUs (AMD EPYC).", "Together these used 6.6 vCPU-hours."]}}